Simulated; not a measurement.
{"formula": "NbVF6", "space_group": "P-1", "property": "magnetic ground state among collinear orders", "method": {"name": "r²SCAN+U (U = 1 eV on V)", "program": "dft", "known_error": "On oxides and halides with a U in our tests, it told rightly whether a magnet has a net moment or is an antiferromagnet in 158 of 184, missed measured ordered moments by 0.3 μB on average, and gave an order to 10 of 11 that really have none."}, "notes": ["The moments are spins alone, and a site's is that within a sphere whose radius is about 0.4 of its atom's shortest bond. That holds only a third to three quarters of a 4d or 5d ion's spin."], "caution": "Some of these results are doubtful; see the notes after them.", "values": {"magnetic_order": "ferromagnetic", "kind_of_order_is_decided_in_this_method": true, "net_moment_μB_per_formula_unit": 4.0, "magnetisation_T": 0.4, "site_moments_μB": {"Nb": 0.56, "V": 2.2}, "list_of_orders_from_another_structure_or_filling": [{"order": "parallel spins", "energy_meV_per_magnetic_atom": 0}, {"order": "spins opposed in none of the Nb–V pairs at 3.83 Å, half at 3.90 Å and half of the Nb–Nb pairs at 5.25 Å", "energy_meV_per_magnetic_atom": 2.3}, {"order": "spins opposed in none of the Nb–V pairs at 3.83 Å, half at 3.90 Å and all of the Nb–Nb pairs at 5.25 Å", "energy_meV_per_magnetic_atom": 3.9}, {"order": "Nb opposed to V (spins opposed in all of the Nb–V pairs at 3.83 Å, all at 3.90 Å and none of the Nb–Nb pairs at 5.25 Å) (0.4 μB on Nb)", "energy_meV_per_magnetic_atom": 19.7}]}, "structure": {"cell": {"a": 5.246, "b": 5.258, "c": 5.531, "alpha": 64.71, "beta": 63.35, "gamma": 61.99}, "sites": [["Nb", "1a", 0, 0, 0], ["V", "1h", 0.5, 0.5, 0.5], ["F", "2i", 0.1474, 0.341, 0.7678], ["F", "2i", 0.2277, 0.8493, 0.2681], ["F", "2i", 0.3723, 0.7544, 0.7576]], "relaxed_in": "r²SCAN+U (U = 1 eV on V)", "starting_structure": "a calculated one from the Materials Project"}, "ground_state": {"method": "r²SCAN+U", "program": "dft", "energy_above_hull_meV_per_atom": 0}, "notes_on_the_results": {"notes": ["By their coarse meshes of k-points, the list's energies can be several meV off.", "The runs in the list of orders had another structure, spin state or filling of the orbitals than the ground state, so their energies don't measure the coupling of its spins.", "The crystal's relaxation began in space group R-3 with 8 atoms in the primitive cell, and didn't keep that symmetry.", "The pairs that F bridges at over 140° are Nb–F–V at 3.83 Å (141°) and 3.90 Å (150°).", "This is the lowest state found from 22 collinear starts. The list's distances and energies, per Nb or V atom, are from rougher runs with fewer k-points, on one structure close to the final one. With the two compared states relaxed and with the full k-points, the best other state lies 1.7 meV per Nb or V atom higher. The list leaves out further states, from +8.8 up.", "The starting structure's symmetry leaves electrons in a partly filled degenerate level, so strains that split it were tried too, and led to this state.", "Parallel spins gain 74 meV per Nb or V atom on leaving the crystal's symmetry, under which the electrons share a degenerate level's orbitals equally. That comes from filling some of those orbitals rather than others, together with the distortion, and mostly from the filling if the atoms hardly move.", "The crystal has moments on Nb, which has no U, and in our tests on such compounds the gap in r²SCAN+U was typically a third of HSE06's."]}}